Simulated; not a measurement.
{"formula": "Zn4V2O9", "space_group": "P2_1", "property": "doping limits", "method": {"name": "r²SCAN supercells of the charged native defects, at one k-point, corrected for their size, and set against HSE06's band edges", "program": "VASP 6.6.1, with our DFT code for the band edges and the permittivity, and pydefect 0.10.1 for the correction", "known_error": "Where two crystals' limits differed by 0.75 eV or more, the one with the lower value had reached the higher measured carrier density in 26 of 26 p-type pairs, mostly against three oxides, and 36 of 47 n-type ones, and in wide gaps the limits can be too hopeful by 0.7 eV or more."}, "notes": ["A limit is the Fermi level at which the first of these native defects costs nothing, and says nothing of whether a dopant dissolves or is shallow.", "The remaining notes are on the crystal's structure and ground state.", "In our tests on thirteen oxides of pentavalent V, the gap in r²SCAN was from 13% narrower than the measured one to 30% wider, and more often wider."], "caution": "Some of these results are doubtful; see the notes after them.", "values": {"host_band_gap_eV": 3.99, "p_type_limit_above_valence_band_eV": 1.49, "n_type_limit_below_conduction_band_eV": null, "growth_for_these_limits": "the best for each doping"}, "structure": {"cell": {"a": 9.668, "b": 8.135, "c": 10.326, "beta": 117.27}, "sites": [["Zn", "2a", 0.0635, 0, 0.2366], ["Zn", "2a", 0.0664, 0.3882, 0.2273], ["Zn", "2a", 0.1936, 0.7517, 0.0823], ["Zn", "2a", 0.2518, 0.0068, 0.7402], ["Zn", "2a", 0.2607, 0.3816, 0.7376], ["Zn", "2a", 0.285, 0.7031, 0.3885], ["Zn", "2a", 0.3976, 0.4536, 0.2069], ["Zn", "2a", 0.4403, 0.0301, 0.2824], ["V", "2a", 0.0425, 0.7037, 0.5565], ["V", "2a", 0.144, 0.1748, 0.0035], ["V", "2a", 0.3598, 0.1894, 0.5202], ["V", "2a", 0.4678, 0.6776, 0.9696], ["O", "2a", 0.0115, 0.1824, 0.0794], ["O", "2a", 0.0581, 0.878, 0.6616], ["O", "2a", 0.0796, 0.5307, 0.6683], ["O", "2a", 0.0716, 0.3144, 0.8707], ["O", "2a", 0.131, 0.1964, 0.6013], ["O", "2a", 0.1377, 0.9768, 0.9455], ["O", "2a", 0.1848, 0.718, 0.5096], ["O", "2a", 0.1863, 0.1892, 0.3658], ["O", "2a", 0.2214, 0.5411, 0.2342], ["O", "2a", 0.2591, 0.8911, 0.2555], ["O", "2a", 0.3205, 0.2277, 0.1486], ["O", "2a", 0.3456, 0.195, 0.8852], ["O", "2a", 0.3461, 0.6294, 0.0454], ["O", "2a", 0.3825, 0.3713, 0.6076], ["O", "2a", 0.3972, 0.0253, 0.6404], ["O", "2a", 0.4154, 0.8555, 0.878], ["O", "2a", 0.4482, 0.5263, 0.8454], ["O", "2a", 0.4987, 0.1765, 0.4597]], "relaxed_in": "r²SCAN", "starting_structure": "a measured one from the Crystallography Open Database"}, "ground_state": {"method": "r²SCAN", "program": "our DFT code", "energy_above_hull_meV_per_atom": 8, "magnetic_order": "none"}, "notes_on_the_results": {"notes": ["The limits are from vacancies of Zn, V and O; the vacancy of a whole VO₄ ion; interstitial Zn, V and O; the antisites O on Zn, O on V, Zn on O, V on O, V on Zn and Zn on V. Of the sites of Zn, V and O, only three each were calculated. Net charges are in brackets, with any spin. With its electrons paired, each is taken at its usual charges, or, if it has none, at growing charges of both signs, up to one that is too great for it, and beyond 4 only as far as its ions' full charges lead. Unpaired electrons are tried where one of those states has a level for them. A listed state needn't be the defect's stable one anywhere in the gap, and at a high charge may include carriers that the host traps beside it. No molecular ion was calculated as an interstitial. The supercell has 120 atoms, and its images lie 10.4 Å apart. There, at one mean-value k-point, away from Γ, VASP relaxed 178 defect structures with PBEsol, and then, with r²SCAN, each defect's best at each charge that it held. A relaxation stops, often at its first step in the second functional, once it is predicted to gain under 4 meV more in the first or 8 meV in the second, and that gain is counted. One that runs out of steps may have up to 50 meV left. The size correction (after Kumagai and Oba) uses a static permittivity of 10.6 to 14.1 by axis.", "Aligned by the mean electrostatic potential, HSE06's valence-band top lies 0.80 eV below r²SCAN's, and its conduction-band bottom 0.51 eV above r²SCAN's, whose gap is 2.68 eV with the supercell's settings. HSE06 can make a gap this wide too narrow, and both limits too hopeful. In our tests the limits were up to 0.7 eV too hopeful in main-group oxides and nitrides, and the gaps fell shortest in salts, while those of titanates and a tantalate were about right. The chemical potentials are bounded by the crystal's competing phases, calculated in our DFT code with r²SCAN at 0 K, and by O₂ at 1000 K and 1 bar, with free energies from CODATA and the NIST-JANAF tables. Any lower form of its own formula is ignored. These energies put the crystal 8 meV per atom above its competing phases of other formulas, which is within the functional's error, so it is taken as level with them, which narrows the chemical potentials' range or fixes them.", "p-type limit: 1.49 eV, counted from the valence-band top into the gap. With the Fermi level there, V on Zn (3+) costs nothing. This is with chemical potentials, counted from the elements at 0 K, of −2.17 eV for Zn, −6.32 eV for V and −1.10 eV for O, in equilibrium with O₂ gas at 1000 K and 1 bar, solid ZnO from the Materials Project and solid Zn₃V₂O₈ from the Materials Project.", "In that growth, with the Fermi level at the valence-band top, the formation energies, in the order in which the donors would pin it, are −4.48 eV for V on Zn (3+), −2.54 eV for the O vacancy (2+), −2.44 eV for V on Zn (2+, spin 1/2), −4.48 eV for Zn on O (4+), −2.06 eV for interstitial Zn (2+), −2.98 eV for the VO₄ vacancy (3+), −4.23 eV for interstitial V (5+), −3.12 eV for interstitial V (4+, spin 1/2), −4.79 eV for V on O (7+), −3.98 eV for V on O (6+, spin 1/2), −1.48 eV for Zn on O (3+, spin 1/2), −2.30 eV for V on O (5+, spin 1), −0.65 eV for V on O (4+, spin 3/2), 0.53 eV for Zn on O (2+), 1.44 eV for V on O (3+, spin 2), 0.73 eV for the O vacancy (+, spin 1/2), 0.74 eV for interstitial Zn (+, spin 1/2), 3.25 eV for O on Zn (2+), 3.71 eV for V on O (2+, spin 1/2), 3.16 eV for Zn on O (+, spin 1/2), 3.41 eV for O on Zn (+, spin 1/2), 6.91 eV for V on O (+, spin 2) and 7.63 eV for O on V (+). For O on V (2+) there is only a rough estimate from PBEsol, by which it would pin the Fermi level later. V on Zn (3+) has 4 O at 1.71 to 1.75 Å, where Zn had 4 O at 1.90 to 1.99 Å, and one Zn atom has moved 1.0 Å away from the defect's site.", "n-type limit: not settled, since the atoms didn't settle around one form of O on Zn (4−), which might pin first. The structures that did settle put it at 0.31 eV or more, counted from the conduction-band bottom into the gap. With the Fermi level at that value, the Zn vacancy (2−) costs nothing. This is with chemical potentials, counted from the elements at 0 K, of −0.99 eV for Zn, −3.36 eV for V and −2.28 eV for O, in equilibrium with solid ZnO from the Materials Project, solid Zn₃V₂O₈ from the Materials Project and solid V₅O₉.", "In that growth, with the Fermi level at the conduction-band bottom, the formation energies, in the order in which the acceptors would pin it, are −0.63 eV for the Zn vacancy (2−), −0.79 eV for Zn on V (3−), 0.40 eV for the V vacancy (5−), 0.24 eV for interstitial O (2−), 0.61 eV for O on Zn (4−), 1.77 eV for the V vacancy (4−, spin 1/2), 1.88 eV for O on Zn (3−, spin 1/2), 1.41 eV for Zn on V (2−, spin 1/2), 3.98 eV for O on V (5−), 4.83 eV for O on V (4−, spin 1/2), 2.76 eV for O on Zn (2−), 1.93 eV for interstitial O (−, spin 1/2), 6.22 eV for O on V (3−), 7.37 eV for O on V (2−, spin 1/2), 4.87 eV for O on Zn (−, spin 1/2), 6.51 eV for V on O (−) and 9.64 eV for O on V (−, spin 1). Around the Zn vacancy (2−), its 5 nearest O (at first 1.98 to 2.16 Å away) move by 0.1 to 0.3 Å outwards.", "The O vacancy (3+), O on Zn (4+), O on Zn (3+) and O on V (3+) are left out, since each doesn't hold that charge here, and takes electrons from the valence band or from distant atoms. O on V (7−), O on V (6−), Zn on O (2−), Zn on O (−), V on O (3−) and V on O (2−) are left out, since each doesn't hold that charge here, and gives electrons to the conduction band or to distant atoms. Whether a defect holds a charge was tested only in PBEsol or r²SCAN, so a state that is left out might be held with the Fermi level between r²SCAN's band edge and HSE06's. A hole or an electron in a wide orbital that is made of a band's own states is taken to move with that band's edge from r²SCAN to HSE06. The formation energies above include that change, which is 0.51 eV for the O vacancy (+, spin 1/2)."]}, "run_times": {"this_property": ["Our DFT code, r²SCAN single point (60 atoms, 16 k-points): 45 s on 4 vCPUs (Intel Xeon 6975P-C).", "Our DFT code, HSE06 single point with band energies (60 atoms, 20 k-points, bands at 2 k-points): 34 min on 32 vCPUs (AMD EPYC).", "Our DFT code, r²SCAN single point with band energies (60 atoms, 30 k-points, bands at 4 k-points): 80 s on 4 vCPUs (AMD EPYC 9R45).", "Our DFT code, r²SCAN DFPT Γ-point phonons, permittivity and Born charges with their ground state (60 atoms, 24 k-points, further k-points of its own for the field's response): 14 min on 16 vCPUs (AMD EPYC).", "pydefect, finite-size charge corrections, 227 runs: 2 to 4 s each on 4 vCPUs, summing to 10 min.", "Its runs, timed or not, include those on the perfect crystal, and any on an element, but not those behind its hull of competing phases."]}}